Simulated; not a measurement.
{"formula": "Pd3Ag2Sn", "space_group": "Cmmm", "property": "relaxed structure and formation energy", "method": {"name": "r²SCAN", "program": "dft", "known_error": "On alloys and other crystals with few anions or none in our tests, it missed measured formation enthalpies by 0.05 eV per atom and volumes by 1.5% on average. Its competing phases and elements may have used any of our builds. Put on one zero, their energies agreed within 0.13 meV per atom in nine of ten, but about one magnetic run in fifty ended in another state."}, "notes": ["A learned potential took the relaxation's first steps, and DFT finished it. No distortion of lower symmetry was looked for, except any that an order of spins or orbitals brings, so the crystal may be unstable against one.", "The values with spin–orbit coupling rest on a further run, with no atom moved. All the others leave it out.", "The hull is built from a list of measured and predicted phases of these elements, in the same method. Most of those were relaxed by a learned potential and then loosely by DFT, which in a few left the potential's cell as it was.", "In our tests the cohesive energies of 22 transition metals missed by 0.4 eV per atom on average, and a compound carries its elements' errors in proportion.", "The states at the Fermi level are averaged over about 0.1 eV.", "A label such as Pd1 counts that element's sites, in the structure's order.", "The formation energy is relative to fcc Pd (ferromagnetic in r²SCAN, unlike the real metal; the moments lower that metal by about 10 meV per Pd atom), fcc Ag and grey Sn.", "Our list of phases has no other structure of this formula, so none was compared.", "r²SCAN puts grey tin, the reference for Sn, about 0.1 eV per atom too far below white tin, the metal (against the real difference in Mehl et al., arXiv:2010.07168). So a metal's formation energy can be about 0.1 eV too high for each Sn atom, as our fit to measured intermetallics also finds, with a wide scatter. That changes its energy above the hull only where elemental Sn is a competing phase."], "structure": {"cell": {"a": 4.268, "b": 12.469, "c": 3.724}, "sites": [["Pd", "2a", 0, 0, 0], ["Pd", "4i", 0, 0.3408, 0], ["Ag", "4j", 0, 0.1736, 0.5], ["Sn", "2c", 0.5, 0, 0.5]], "relaxed_in": "r²SCAN", "before_relaxation": {"source": "a calculated one from the Alexandria database", "space_group": "Cmmm", "cell": {"a": 4.298, "b": 12.53, "c": 3.791}, "sites": [["Pd", "2a", 0, 0, 0], ["Pd", "4i", 0, 0.3405, 0], ["Ag", "4j", 0, 0.173, 0.5], ["Sn", "2c", 0.5, 0, 0.5]]}}, "values": {"formation_energy_eV_per_atom": -0.291, "energy_above_hull_meV_per_atom": 42, "cohesive_energy_eV_per_atom": 3.84, "band_gap_eV": 0.0, "states_at_fermi_level_per_eV_per_atom": 0.25, "unenhanced_sommerfeld_coefficient_mJ_per_K2_per_mol_of_atoms": 0.59, "density_g_per_cm3": 10.96, "volume_Å3_per_atom": 16.51, "magnetic_order": "none", "formation_energy_with_spin_orbit_eV_per_atom": -0.288, "band_gap_with_spin_orbit_eV": 0.0, "states_at_fermi_level_with_spin_orbit_per_eV_per_atom": 0.25, "dimensions_of_bonding": 3, "is_polar": false, "nearest_neighbours_Å": {"Pd–Sn": 2.72, "Pd–Ag": 2.8}, "neighbours": {"Pd1": "4 Sn at 2.83 Å, 4 Ag at 2.86 Å and 4 Pd at 2.91 Å [cuboctahedron]", "Pd2": "2 Sn at 2.72 Å, 6 Ag (2 at 2.80 and 4 at 2.84 Å) and 4 Pd (2 at 2.91 and 2 at 3.11 Å) [cuboctahedron]", "Ag": "8 Pd (2 at 2.80, 4 at 2.84 and 2 at 2.86 Å), 2 Ag at 2.86 Å and 2 Sn at 3.04 Å [cuboctahedron]", "Sn": "8 Pd (4 at 2.72 and 4 at 2.83 Å) and 4 Ag at 3.04 Å [cuboctahedron]"}, "shortest_distances_of_other_pairs_Å": {"Sn–Sn": 3.72}, "lowest_mixture_of_other_formulas": [{"formula": "Pd3Sn", "space_group": "Pm-3m", "share_of_atoms": 0.667, "formation_energy_eV_per_atom": -0.5, "structure_is_from": "the Materials Project"}, {"formula": "Ag", "share_of_atoms": 0.333}], "energy_above_that_mixture_meV_per_atom": 42}, "notes_on_the_results": {"notes": ["No lower state came from starting with parallel spins."]}, "run_times": {"relaxation_and_ground_state": ["The learned potential PET-MAD, first guess at the structure, which DFT may not use (6 atoms): 10 s on 4 vCPUs (AMD EPYC).", "r²SCAN single point, 5 runs (6 atoms): from 9 s (120 k-points, spin-polarised) to 14 s (864 k-points) on 4 vCPUs (AMD EPYC), summing to 57 s.", "r²SCAN relaxation (6 atoms, 378 k-points, 6 steps): 20 s on 4 vCPUs (AMD EPYC).", "r²SCAN relaxation (6 atoms, 864 k-points, 4 steps): 10 s on 16 vCPUs (AMD EPYC).", "r²SCAN single point with band energies (6 atoms, 448 k-points, bands at 352 k-points): 9 s on 16 vCPUs (AMD EPYC).", "r²SCAN single point with density of states (6 atoms, 192 k-points, 1,536-point k-mesh for the density of states): 14 s on 4 vCPUs (AMD EPYC).", "r²SCAN+SOC single point with density of states (6 atoms, 192 k-points, 1,536-point k-mesh for the density of states): 22 s on 16 vCPUs (AMD EPYC).", "Together these used 18 vCPU-minutes."]}}